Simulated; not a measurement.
{"formula": "Zn2Sn2SbAs3", "space_group": "C2", "property": "quasiparticle band gap", "method": {"name": "G₀W₀ from HSE06, without phonons or spin–orbit coupling, but for the values that name the coupling", "program": "dft", "known_error": "In our tests on six crystals whose gaps in r²SCAN are too narrow to start from, G₀W₀ from HSE06 without spin–orbit coupling was 0.1 to 0.5 eV wider than the measured gap."}, "notes": ["For the gap with spin–orbit coupling, each band edge is moved as the coupling moves it in r²SCAN.", "The DFT code gives the quasiparticle levels, and our own scripts extrapolate them in plane waves and k-points and interpolate them onto a denser mesh of k-points.", "The remaining notes are on the crystal's structure and ground state.", "The ground state's two gaps alone don't show whether spin–orbit coupling has inverted the bands."], "values": {"band_gap_eV": 0.62, "gap_type": "direct", "valence_top_at": "Γ", "conduction_bottom_at": "Γ", "least_direct_gap_eV": 0.62, "numerical_error_eV": 0.07, "quasiparticle_weight_at_valence_top": 0.76, "quasiparticle_weight_at_conduction_bottom": 0.77, "gap_between_the_same_states_in_HSE06_eV": 0.53, "gap_between_the_same_states_with_bare_exchange_eV": 4.9, "band_gap_with_spin_orbit_eV": 0.52, "least_direct_gap_with_spin_orbit_eV": 0.52}, "structure": {"cell": {"a": 13.328, "b": 5.943, "c": 5.956, "beta": 116.46}, "sites": [["Zn", "4c", 0.1314, 0, 0.8672], ["Sn", "4c", 0.1276, 0.4761, 0.3874], ["Sb", "2a", 0, 0.7682, 0], ["As", "2b", 0, 0.2106, 0.5], ["As", "4c", 0.2498, 0.7372, 0.7707]], "relaxed_in": "r²SCAN+rVV10", "starting_structure": "a calculated one from the Open Quantum Materials Database"}, "ground_state": {"method": "r²SCAN+rVV10", "program": "dft", "energy_above_hull_meV_per_atom": 14, "band_gap_eV": 0.17, "band_gap_with_spin_orbit_eV": 0.06, "magnetic_order": "none"}, "notes_on_the_results": {"notes": ["On 72 k-points, with the screening and the empty bands cut off at 100 eV, G₀W₀'s gap is an unconverged 0.70 eV. Extrapolating the mesh, from 27 and 72 points, changes that by +0.04 eV. Extrapolating the basis, by runs with harder PAW files and cutoffs of up to 260 eV on a coarser mesh, and by a remainder that is fitted to higher cutoffs in small cells, changes it by −0.13 eV. The numerical error is about ±0.07 eV, mostly from the basis.", "With the coupling, r²SCAN's least direct gap is 0.08 eV. Its bands are taken not to be inverted, since the states on the gap's two sides don't exchange their weights on the elements."]}, "run_times": {"this_property": ["G₀W₀@HSE06 quasiparticle energies with their ground state, 4 runs (8 atoms): from 21 s (4 k-points, 591 bands, 105 eV screening cutoff) to 68 s (4 k-points, 2,085 bands, 260 eV screening cutoff) on 16 vCPUs (AMD EPYC), summing to 2.6 min.", "G₀W₀@HSE06 quasiparticle energies with their ground state (8 atoms, 72 k-points, 536 bands, 100 eV screening cutoff): 87 s on 60 vCPUs (Intel Xeon).", "G₀W₀@HSE06 quasiparticle energies with their ground state (8 atoms, 4 k-points, 536 bands, 100 eV screening cutoff): 23 s on 4 vCPUs (AMD EPYC).", "r²SCAN+rVV10 single point with band energies (8 atoms, 128 k-points, bands at 28 k-points): 3 s on one H100 GPU.", "r²SCAN+rVV10 single point with band energies (8 atoms, 128 k-points, bands at 2 k-points): 17 s on 4 vCPUs (Intel Xeon Platinum 8488C).", "r²SCAN single point, 2 runs (8 atoms): 10 s (48 k-points) and 29 s (200 k-points) on 4 vCPUs (Intel Xeon).", "r²SCAN single point with band energies, 3 runs (8 atoms): from 12 s (75 k-points, bands at 7 k-points) to 49 s (128 k-points, bands at 194 k-points) on 4 vCPUs (Intel Xeon), summing to 79 s.", "r²SCAN single point with band energies, 2 runs (8 atoms, 128 k-points): 3 s (bands at 5 k-points) and 3 s (bands at 2 k-points) on one H100 GPU.", "r²SCAN+SOC single point with band energies (8 atoms, 75 k-points, with a search for the band edges over many further k-points): 4 s on one H100 GPU.", "r²SCAN+SOC single point with band energies (8 atoms, 75 k-points, bands at 7 k-points): 12 s on 16 vCPUs (AMD EPYC).", "Together these used 2.4 vCPU-hours and 12 s of an H100."]}}